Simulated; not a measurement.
{"formula": "CaAl2Si2O7(OH)2·H2O", "space_group": "Cmcm", "property": "a first look at the mean thermal expansion and, from orthorhombic up, each axis's", "method": {"name": "quasi-harmonic phonons in a learned potential, starting from the crystal as relaxed in r²SCAN", "program": "the learned potential PET-OMat", "settings": {"potential": "PET-OMat"}, "run_in": "PET-OMat", "by_quantity": ["bulk modulus: PET-OMat, Reuss's bound at 300 K, on a structure that the potential relaxed and DFT didn't", "Grüneisen parameter: PET-OMat, quasi-harmonic to first order, on a structure that the potential relaxed and DFT didn't, at 300 K", "heat capacity: PET-OMat, quasi-harmonic to first order, at constant pressure, on a structure that the potential relaxed and DFT didn't, at 300 K", "linear thermal expansion: PET-OMat, quasi-harmonic to first order, on a structure that the potential relaxed and DFT didn't, at 300 K; a mean over directions", "mean linear thermal expansion: PET-OMat, quasi-harmonic to first order, on a structure that the potential relaxed and DFT didn't; a mean over directions"], "in_general": "The potential, not DFT, relaxes the crystal, whose phonons are calculated with it pulled and pushed. Grüneisen's relation gives the expansion, at the volume of 0 K. A potential's phonons can change erratically with strain. Which axis expands most is often wrong. The potential gives the forces and stresses. Our own scripts relax the crystal and take its compliance and force constants by finite differences, phonopy interpolates those, and the scripts sum over the modes.", "caveats": ["This first-order formula was chosen here over the full quasi-harmonic one because it matched measured expansions better, and this crystal may have been among those compared."]}, "caution": "Some of these results are doubtful; see the notes after them.", "structure": {"cell": {"a": 5.823, "b": 8.824, "c": 13.136}, "sites": [["Ca", "4c", 0, 0.1656, 0.25], ["Al", "8d", 0.25, 0.25, 0], ["H", "8f", 0, 0.0348, 0.5644], ["H", "8f", 0, 0.1645, 0.6882], ["Si", "8f", 0, 0.4826, 0.6327], ["O", "4c", 0, 0.4502, 0.25], ["O", "4c", 0, 0.8962, 0.25], ["O", "8f", 0, 0.1427, 0.552], ["O", "8f", 0, 0.3602, 0.0652], ["O", "16h", 0.2293, 0.3819, 0.6153]], "relaxed_in": "r²SCAN", "starting_structure": "a measured one from the Crystallography Open Database"}, "values": {"mean_linear_thermal_expansion_at_300_K_by_a_learned_potential_in_10⁻⁶/K": 7.8, "mean_linear_thermal_expansion_from_300_to_1000_K_by_a_learned_potential_in_10⁻⁶/K": 9.8, "mean_Grüneisen_parameter_at_300_K_by_a_learned_potential": 0.97, "thermal_pressure_coefficient_at_300_K_by_a_learned_potential_in_MPa/K": 2.61, "Reuss_bulk_modulus_at_300_K_by_a_learned_potential_in_GPa": "109.7 (and 116.8 at 0 K without vibrations)", "heat_capacity_at_constant_pressure_at_300_K_by_a_learned_potential_in_J/(K·mol_of_atoms)": 15.1, "thermal_expansion_along_a_at_300_K_by_a_learned_potential_in_10⁻⁶/K": 12.9, "thermal_expansion_along_b_at_300_K_by_a_learned_potential_in_10⁻⁶/K": -0.1, "thermal_expansion_along_c_at_300_K_by_a_learned_potential_in_10⁻⁶/K": 10.6}, "notes_on_the_results": {"notes": ["Thermal expansion, quasi-harmonic to first order, in the learned potential PET-OMat, which learned PBE. The potential itself relaxed the crystal, to 9.17 Å³ per atom, and every value here is for that structure, which DFT didn't relax. The phonons are on a dense mesh, with the crystal pulled and pushed a little. The axes are those of its cell in Cmcm, with a = 5.89, b = 8.94 and c = 13.24 Å. The values along them are very unsure: the length of our pulls alone can part two equivalent directions by 10 × 10⁻⁶/K, as it did when hcp Zr was treated as orthorhombic. It leaves out electrons, spins, defects, melting and other changes of phase, and any anharmonicity beyond the modes' shift with strain.", "At 300 K the mean linear coefficient is 7.8 × 10⁻⁶/K: 12.9 along a, −0.1 along b and 10.6 along c. The mean coefficient is 2.4 at 100 K, 5.9 at 200 K, 8.9 at 400 K, 9.5 at 500 K, 10.2 at 700 K and 10.6 at 1000 K, and averages 9.8 from 300 to 1000 K. The modes and the stiffness are kept as at 0 K, so a real crystal's coefficient usually rises further when hot.", "At 300 K the coefficient is the mean Grüneisen parameter, 0.97, times the heat capacity, 2.69 J/(K cm³), over three times the bulk modulus, 111.6 GPa by Reuss's bound, all at the volume that zero-point motion gives at 0 K. The first two multiply to the thermal pressure coefficient, by which the pressure rises at fixed volume: 2.61 MPa/K.", "The lowest third of the modes, at 219 cm⁻¹ on average and with 58% of their kinetic energy on O, have a Grüneisen parameter of 1.10, and add 4.4 × 10⁻⁶/K to the mean coefficient. For the middle third (465 cm⁻¹, 65% on O) those are 0.91 and 2.7, and for the highest (1443 cm⁻¹, 48% on H) 0.63 and 0.6.", "If the cell were held, the thermal pressure would grow by 3.28 along a, 1.25 along b and 3.57 along c, in MPa/K. The compliances that turn that into strain, at the volume of 0 K, are S₁₁ = 5.24, S₂₂ = 5.19, S₃₃ = 4.20, S₁₂ = −0.82, S₁₃ = −0.92 and S₂₃ = −1.09 per TPa.", "Zero-point motion changes the static crystal's volume by +0.98%, and warming to 300 K by a further +0.36%. That takes the bulk modulus from the static crystal's 116.8 GPa to 109.7. The heat capacity at 300 K is 15.0 J/(K·mol of atoms) at constant volume, and 15.1 at constant pressure."], "on_the_method": {"caveats": ["The phonons are on a dense mesh, with the crystal pulled and pushed a little. The axes are those of its cell in Cmcm, with a = 5.89, b = 8.94 and c = 13.24 Å. The values along them are very unsure: the length of our pulls alone can part two equivalent directions by 10 × 10⁻⁶/K, as it did when hcp Zr was treated as orthorhombic. It leaves out electrons, spins, defects, melting and other changes of phase, and any anharmonicity beyond the modes' shift with strain."]}}, "run_times": {"this_calculation": ["The learned potential PET-OMat, relaxation (38 atoms): 14 s on 4 vCPUs (Intel Xeon).", "The learned potential PET-OMat, relaxation, and quasi-harmonic phonons in supercells (38-atom unit cell): 4.7 min on 16 vCPUs (Intel Xeon).", "Together these used 77 vCPU-minutes."]}}